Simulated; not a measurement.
{"material": "amorphous SiO₂/largely crystalline HfO₂ with an oxide layer of 50% Hg and 50% La", "family": "dipole layers between amorphous silica and largely crystalline hafnia", "design": {"dopant": "La", "codopant": "Hg", "share": 50}, "added_cations_1e14_per_cm2": {"Hg": 3.63, "La": 3.63}, "method": "Learned potentials made this structure. NEP89 quenched the two films, and PET-MAD relaxed them, and then, with every mass set to 25 u, melted the middle of the stack at 5000 K, held it at 3200 K for 4.5 ps, cooled it to 1400 K in 9 ps and then to 100 K, and relaxed it. r²SCAN at 500 eV (PAW, Γ point, dipole correction) then relaxed it for up to 12 steps, towards 0.12 eV/Å. Atoms tagged 0 stayed where the potentials put them, and those tagged 2 moved as one body. The undoped stacks' and crystalline oxides' values were calculated beforehand in the DFT code, with the same PAW files. A threshold shift is the vacuum step of a blank, which is the same stack with a layer of HfO₂, less this stack's.", "check_against_measurements": "This method missed its check: for six elements, differences between mean shifts were 0.32 V off, where 0.25 was allowed and predicting no change gives 0.44. That supports a large change's direction, and not its size. The other quantities are unchecked. No measured shift was compared for Hg.", "limits": "There is no silicon channel, gate metal or fixed charge, and the layer was put at the interface by hand. The potentials have no explicit long-range electrostatics. PET-MAD's energies favour large dipoles more than r²SCAN's do, so it probably exaggerates differences between layers. The slab's free faces can set its gap. The melt's height is fixed by an assumed volume for each oxide, which the added thickness mostly repeats.", "note": "This is one small glass. Its step scatters from glass to glass by 0.6 to 1.2 V, depending on the layer, so only the mean of many is a prediction. A state's shares are as the DFT code divides it among the atoms, and another division would give other shares.", "zero_of_the_shifts": "The blank only adds HfO₂ to HfO₂, which should shift nothing, yet its vacuum step lies 0.26 ± 0.05 V from that of the stack with no layer, for an unknown cause. So the zero of these shifts is unsure by about that much, and those from the blank were mostly more negative than the measured ones.", "left_out_of_the_mean_because": "the gap was under 0.2 eV", "r2SCAN": {"vacuum_step_hafnia_less_silica_eV": -1.074, "slab_gap_eV": 0.013, "highest_filled_state_shares": {"Si": 0.0, "O": 0.9, "Hf": 0.02, "La": 0.01, "Hg": 0.06}, "lowest_empty_state_shares": {"Si": 0.0, "O": 0.92, "Hf": 0.02, "La": 0.02, "Hg": 0.04}, "threshold_shift_V": -0.469, "largest_force_left_eV_per_angstrom": 0.17, "dopants": {"Hg": {"effective_coordination_number": 1.59, "oxygen_bond_angstrom": 2.033, "share_of_its_oxygens_on_Si": 0.2, "share_of_its_oxygens_on_Hf": 0.6}, "La": {"effective_coordination_number": 5.41, "oxygen_bond_angstrom": 2.435, "share_of_its_oxygens_on_Si": 0.2, "share_of_its_oxygens_on_Hf": 0.8}}, "Si_O_Si_bridges": 45, "oxygens_on_one_Si": 6, "O_O_bonds": 0}, "structure_from_the_learned_potentials": {"cell_angstrom": [10.5, 10.5, 29.0], "elements": "Si O Si Si Si O O O O Si O O Si O O O O O Si O O Si O O Si Si O Si O Si O O O O Si O O Si O Si O O O Si Si O Si Si Si O Si O O O Si O O O O O O O O Si O O O O O Si O O Hf O Hf O O O O O O Hf O O O Hf Hf O Hf O O Hf Hf Hf O O Hf O Hf O O Hf Hf Hf O Hf O O O Hf O O Hf Hf Hf O O O O O O Hf O O Hf O O O O O O O O O O Hf O O Hf Hf O O O O La Hg Hg O Hg O La O O O O Hg La O La O O O", "tags": "000010011100010000011100110110011101101110000110110000111001101111001000221212122212212122222111211121122122221122122121122111222221111112111111111111111111111111", "positions_angstrom": [[8.664, 9.329, 6.125], [10.185, 8.838, 6.064], [7.684, 6.596, 5.978], [7.259, 2.282, 8.404], [7.647, 8.776, 11.518], [2.057, 10.131, 6.046], [5.978, 1.662, 7.61], [2.396, 5.956, 11.248], [4.527, 6.927, 12.402], [2.758, 2.358, 8.998], [9.453, 3.037, 5.131], [3.985, 9.291, 7.521], [4.941, 5.082, 6.151], [9.963, 9.968, 9.499], [10.035, 4.465, 7.38], [1.264, 8.725, 8.11], [8.048, 9.364, 7.645], [1.68, 3.224, 8.177], [7.469, 8.053, 8.444], [7.143, 2.808, 12.784], [3.71, 7.431, 9.694], [1.994, 9.711, 12.281], [6.226, 5.941, 5.635], [8.746, 0.332, 5.515], [5.201, 4.355, 9.105], [3.933, 6.425, 10.989], [8.416, 2.32, 7.289], [9.086, 0.564, 10.332], [4.119, 3.173, 9.192], [5.539, 1.998, 6.064], [4.389, 0.881, 5.794], [9.674, 4.058, 14.401], [0.291, 7.439, 10.259], [7.898, 1.312, 9.534], [3.386, 0.126, 6.835], [2.153, 2.029, 10.45], [0.475, 4.912, 9.814], [2.026, 5.938, 5.999], [8.406, 10.238, 11.554], [4.912, 10.072, 11.438], [6.702, 3.686, 9.031], [6.88, 1.986, 5.142], [7.811, 8.13, 5.377], [4.512, 8.522, 8.822], [0.859, 4.606, 8.294], [10.079, 1.665, 10.963], [1.044, 1.934, 11.617], [1.22, 8.806, 6.488], [0.413, 4.482, 13.451], [4.966, 5.282, 10.413], [9.922, 4.499, 5.751], [8.8, 5.603, 5.356], [1.813, 5.718, 7.6], [5.887, 7.891, 8.304], [0.799, 6.044, 10.942], [0.939, 3.24, 12.52], [6.127, 9.123, 12.067], [4.932, 5.23, 7.755], [3.539, 5.602, 5.533], [1.734, 9.502, 10.669], [1.483, 0.73, 12.598], [0.9, 5.006, 5.235], [4.828, 9.712, 9.875], [0.682, 8.887, 9.62], [7.758, 8.171, 10.012], [8.327, 7.818, 12.554], [4.967, 3.49, 5.84], [1.839, 7.519, 5.746], [3.625, 9.658, 12.356], [8.409, 1.913, 5.718], [7.998, 6.759, 7.592], [3.024, 1.074, 8.079], [6.269, 5.242, 22.343], [7.381, 3.492, 22.052], [4.41, 10.186, 19.787], [10.102, 10.49, 21.855], [1.343, 5.389, 20.166], [7.712, 1.743, 23.866], [2.187, 8.272, 17.307], [4.903, 1.739, 23.818], [10.101, 3.485, 21.851], [3.605, 10.489, 23.442], [0.051, 5.667, 12.324], [2.133, 10.488, 22.05], [7.383, 10.494, 22.053], [0.565, 10.425, 19.572], [1.018, 1.739, 22.332], [6.284, 5.216, 20.203], [1.019, 8.739, 22.334], [2.461, 8.74, 23.864], [2.46, 1.742, 23.858], [8.857, 3.489, 23.44], [1.019, 5.238, 22.333], [0.482, 1.405, 16.334], [8.528, 2.045, 19.658], [6.94, 6.35, 14.519], [6.27, 8.743, 22.341], [9.722, 0.655, 14.946], [9.271, 7.313, 19.739], [0.09, 0.139, 17.702], [4.853, 10.492, 21.859], [7.677, 0.316, 19.582], [3.254, 9.781, 16.807], [8.856, 10.492, 23.442], [7.714, 5.24, 23.869], [2.019, 7.04, 19.055], [10.155, 1.74, 23.811], [4.904, 5.241, 23.817], [2.132, 6.989, 22.051], [6.267, 1.742, 22.342], [5.256, 7.107, 17.609], [0.603, 3.107, 17.306], [3.606, 6.988, 23.443], [3.603, 3.489, 23.442], [7.83, 3.962, 19.486], [10.1, 6.988, 21.851], [4.903, 8.739, 23.814], [7.619, 10.322, 17.705], [2.46, 5.239, 23.863], [10.194, 7.148, 15.461], [5.887, 1.228, 20.055], [8.859, 6.99, 23.442], [7.713, 8.746, 23.868], [3.7, 8.263, 19.762], [5.396, 6.97, 19.653], [7.572, 7.432, 18.609], [4.852, 6.99, 21.858], [10.155, 5.238, 23.808], [4.852, 3.49, 21.859], [2.132, 3.491, 22.046], [10.155, 8.735, 23.81], [1.582, 4.983, 14.418], [9.032, 5.33, 20.009], [6.152, 8.924, 20.201], [3.774, 5.767, 19.186], [5.342, 7.482, 14.218], [0.014, 6.978, 18.339], [7.381, 6.993, 22.058], [4.053, 5.484, 17.127], [6.62, 8.699, 17.267], [1.029, 1.73, 20.255], [9.156, 9.434, 19.814], [7.992, 4.264, 17.608], [1.053, 8.561, 20.216], [1.958, 7.148, 14.955], [4.215, 2.672, 15.649], [7.11, 4.626, 13.613], [4.008, 8.79, 15.215], [4.875, 1.925, 13.344], [6.803, 8.701, 15.318], [9.118, 8.705, 14.436], [2.113, 5.699, 17.267], [2.314, 0.821, 15.946], [4.026, 3.525, 17.53], [1.244, 8.717, 13.279], [8.49, 1.8, 13.858], [9.906, 5.149, 16.693], [4.239, 6.097, 15.204], [2.154, 3.514, 19.214], [5.193, 1.136, 11.505], [2.694, 0.17, 18.863], [5.014, 9.908, 17.802]]}, "structure_after_r2SCAN": {"cell_angstrom": [10.5, 10.5, 29.0], "elements": "Si O Si Si Si O O O O Si O O Si O O O O O Si O O Si O O Si Si O Si O Si O O O O Si O O Si O Si O O O Si Si O Si Si Si O Si O O O Si O O O O O O O O Si O O O O O Si O O Hf O Hf O O O O O O Hf O O O Hf Hf O Hf O O Hf Hf Hf O O Hf O Hf O O Hf Hf Hf O Hf O O O Hf O O Hf Hf Hf O O O O O O Hf O O Hf O O O O O O O O O O Hf O O Hf Hf O O O O La Hg Hg O Hg O La O O O O Hg La O La O O O", "tags": "000010011100010000011100110110011101101110000110110000111001101111001000221212122212212122222111211121122122221122122121122111222221111112111111111111111111111111", "positions_angstrom": [[8.664, 9.329, 6.125], [10.185, 8.838, 6.064], [7.684, 6.596, 5.978], [7.259, 2.282, 8.404], [7.621, 8.871, 11.485], [2.057, 10.131, 6.046], [5.978, 1.662, 7.61], [2.476, 6.042, 11.302], [4.722, 7.142, 12.253], [2.784, 2.373, 8.972], [9.453, 3.037, 5.131], [3.985, 9.291, 7.521], [4.941, 5.082, 6.151], [10.033, 10.046, 9.46], [10.035, 4.465, 7.38], [1.264, 8.725, 8.11], [8.048, 9.364, 7.645], [1.68, 3.224, 8.177], [7.469, 8.053, 8.444], [7.546, 3.102, 12.632], [3.693, 7.429, 9.649], [2.111, 9.872, 12.13], [6.226, 5.941, 5.635], [8.746, 0.332, 5.515], [5.222, 4.364, 9.095], [4.018, 6.487, 10.963], [8.416, 2.32, 7.289], [9.143, 0.614, 10.296], [4.136, 3.191, 9.159], [5.539, 1.998, 6.064], [4.389, 0.881, 5.794], [9.951, 4.165, 14.414], [0.344, 7.546, 10.325], [7.884, 1.278, 9.539], [3.386, 0.126, 6.835], [2.216, 2.047, 10.441], [0.541, 4.992, 9.816], [2.026, 5.938, 5.999], [8.616, 10.189, 11.568], [4.985, 10.337, 11.296], [6.724, 3.693, 9.027], [6.88, 1.986, 5.142], [7.811, 8.13, 5.377], [4.512, 8.522, 8.822], [0.859, 4.606, 8.294], [10.081, 1.804, 10.861], [1.047, 2.025, 11.54], [1.22, 8.806, 6.488], [0.626, 4.607, 13.392], [4.998, 5.292, 10.408], [9.922, 4.499, 5.751], [8.8, 5.603, 5.356], [1.813, 5.718, 7.6], [5.887, 7.891, 8.304], [0.889, 6.127, 10.928], [1.029, 3.323, 12.455], [6.173, 9.432, 12.03], [4.932, 5.23, 7.755], [3.539, 5.602, 5.533], [1.867, 9.601, 10.542], [1.342, 0.76, 12.505], [0.9, 5.006, 5.235], [4.86, 9.736, 9.827], [0.737, 8.955, 9.6], [7.769, 8.215, 10.02], [7.944, 7.84, 12.642], [4.967, 3.49, 5.84], [1.839, 7.519, 5.746], [3.707, 10.064, 12.252], [8.409, 1.913, 5.718], [7.998, 6.759, 7.592], [3.024, 1.074, 8.079], [6.902, 5.579, 21.931], [8.014, 3.829, 21.64], [5.038, 10.554, 19.357], [10.735, 10.826, 21.443], [1.876, 5.813, 19.745], [8.345, 2.08, 23.454], [2.777, 8.618, 16.891], [5.536, 2.076, 23.406], [10.734, 3.822, 21.438], [4.238, 10.826, 23.029], [0.114, 5.763, 12.305], [2.766, 10.825, 21.637], [8.016, 10.831, 21.641], [1.224, 10.774, 19.173], [1.651, 2.076, 21.92], [6.971, 5.558, 19.831], [1.652, 9.076, 21.922], [3.094, 9.077, 23.452], [3.093, 2.079, 23.445], [9.49, 3.826, 23.027], [1.652, 5.575, 21.92], [0.953, 1.765, 15.937], [9.243, 2.303, 19.368], [7.209, 6.404, 14.735], [6.903, 9.08, 21.929], [10.056, 0.84, 14.745], [10.002, 7.611, 19.361], [0.66, 0.533, 17.349], [5.486, 10.829, 21.446], [8.324, 0.616, 19.268], [3.822, 10.138, 16.387], [9.49, 10.828, 23.029], [8.347, 5.577, 23.456], [2.722, 7.413, 18.644], [10.788, 2.077, 23.399], [5.537, 5.578, 23.405], [2.764, 7.326, 21.638], [6.9, 2.079, 21.93], [5.927, 7.424, 17.296], [1.124, 3.435, 16.976], [4.239, 7.325, 23.03], [4.236, 3.826, 23.029], [8.377, 4.138, 19.189], [10.733, 7.325, 21.439], [5.536, 9.076, 23.402], [8.22, 10.671, 17.386], [3.093, 5.576, 23.451], [10.582, 7.323, 15.166], [6.558, 1.602, 19.663], [9.492, 7.326, 23.03], [8.346, 9.082, 23.456], [4.344, 8.63, 19.359], [6.028, 7.298, 19.329], [8.296, 7.75, 18.257], [5.485, 7.326, 21.446], [10.788, 5.574, 23.395], [5.485, 3.826, 21.447], [2.765, 3.828, 21.634], [10.788, 9.071, 23.398], [1.88, 5.095, 14.244], [9.726, 5.528, 19.226], [6.802, 9.281, 19.754], [4.419, 6.097, 18.886], [5.924, 7.827, 13.895], [0.699, 7.312, 17.904], [8.014, 7.33, 21.646], [4.804, 5.762, 16.828], [7.245, 9.039, 16.973], [1.693, 2.068, 19.852], [9.813, 9.702, 19.424], [8.256, 4.32, 17.303], [1.68, 8.874, 19.799], [2.479, 7.242, 14.742], [4.786, 2.962, 15.385], [7.494, 4.827, 13.619], [4.622, 9.077, 14.843], [5.194, 2.252, 13.015], [7.422, 8.951, 15.037], [9.67, 8.915, 14.051], [2.864, 6.01, 16.943], [2.765, 1.119, 15.531], [4.685, 3.811, 17.27], [1.508, 8.756, 13.102], [8.769, 1.972, 13.736], [10.201, 5.401, 16.564], [4.772, 6.374, 14.9], [2.702, 3.862, 18.762], [5.362, 1.378, 11.183], [3.305, 0.493, 18.435], [5.597, 10.244, 17.38]]}, "run_times": ["melt and quench of 2 cells with the learned potential PET-MAD, 64 runs (162 atoms): 2,483 to 5,645 s each on 4 vCPUs (AMD EPYC, Intel Xeon).", "r²SCAN relaxation, 117 runs (162 atoms): 129 to 1,489 s each on 16 vCPUs (AMD EPYC, Intel Xeon).", "HSE06 single point, 3 runs (162 atoms): 426 to 849 s each on 16 vCPUs (AMD EPYC, Intel Xeon)."]}